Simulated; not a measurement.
{"title": "A matched pair for the selective deposition of Al: AlH₃(NMe₃), with aniline as the inhibitor, on Ru(0001) and on SiO₂", "precursor": "AlH₃(NMe₃) [trihydrido(trimethylamine)aluminium]", "inhibitor": "aniline", "co-reactant": "H₂ [hydrogen]", "series": ["Selective deposition: each precursor, after aniline, on two surfaces. The first is bare Ru(0001), and the second is amorphous SiO₂ with 4.1 OH per nm²"], "method": "Plane-wave PAW DFT, on periodic slabs. Learned potentials quenched any glass and proposed the poses and paths, and r²SCAN+rVV10 refined the lowest, so it gives the structures, bond lengths and charges. The other functionals' energies are single points on those structures, with hybrids only where the slab has a gap. A lower pose or path may exist, and only a few sorts of first reaction were searched. On a layer those were up to three sorts at what is left of the surface, and one attack on the inhibitor.", "known_errors": "Such calculations failed our test of whether they predict a measured selectivity. A kinetic rule, which we fixed beforehand, turned their energies into a call of growth on one surface, on the other, or with no selectivity. It was right for 22 of 50 published cases (44%), where always saying “no selectivity” is right for 25. Of the 25 selective cases it got 6 and had 3 backwards, and it called 9 of the other 25 selective. Where all the functionals agreed it was right for 19 of 38. On 24 further cases it got 11, as does that same guess. This tests the slabs, the energies and that rule together, and says nothing of any one energy's accuracy. The simpler comparisons of rates that are given here weren't tested themselves, and neither they nor the methods' agreement should be read as a forecast of whether or where a film grows. Each surface is one small, ideal patch, which is taken to stay as it is. A rate is that of the most reactive site that was found, however scarce, so a face with few such sites can seem as reactive as one with many. Steps, grain boundaries, dirt, later reactions, the precursor's decomposition in the gas and the growth of nuclei are left out, so a ratio of first steps' rates isn't a film's selectivity. This method's transition states missed our check against measurements: r²SCAN+rVV10 put 18 of 19, mostly of small molecules on silicon and metals, lower against the gas than experiments do, and was off by 0.38 eV on average (76% of their mean size, or 3.7 decades in a rate at 250 °C), and rev-vdW-DF2 by 0.30 eV (59%). A second check judged r²SCAN+rVV10's mean errors by pass marks that we fixed beforehand. Its measurements are mostly of small molecules, and its desorptions mostly of weakly bound ones, near 200 K. The 55 free-energy barriers to desorption from metals were 22% off, mostly too high, which passes, but is no better than guessing one value for all (rev-vdW-DF2 was 30% off, mostly too low, and misses). Without Au and Ag r²SCAN+rVV10's error is 32%, which would miss. The 31 on bare oxides and graphite were 18% off, which passes (rev-vdW-DF2 was 29% off, and misses). The 20 prefactors of desorption were 1.5 decades off, mostly too high, which only just passes, but is no better than guessing one value for all. The 16 free-energy barriers to a first reaction on metals were 26% off, mostly too low, which misses (rev-vdW-DF2 was 26% off, mostly too low, and misses). The 14 free-energy barriers to a layer's decomposition on metals were 51% off, mostly too high, which misses, and is no better than guessing one value for all (rev-vdW-DF2 was 50% off, and misses). The worst was four times too high, in a perfect layer that left its fragments no free site, and 3 more layers gave no value. The 10 chances that a precursor reacts at a collision were 4.2 decades off, too high in 8, which misses, and is no better than guessing one value for all (rev-vdW-DF2 was 4.0 decades off, too high in 8, and misses). About half of those references are our estimates from the dose that saturates a face, whereas the calculation is for its best site. The 12 chances that H₂ or CH₄ reacts at a collision with a metal were 1.6 decades off, too high in 12, which passes (rev-vdW-DF2 was 1.0 decades off, too high in 10, and passes). The 43 full layers' densities were 27% off, which misses. On metals the outcome was right for 42 of 43 molecules that react on heating, and 18 of 27 that leave whole, which misses. Another 5 of its slowest cases hadn't ended. No rate was checked for a precursor of Mo, Ru or Hf, on a native oxide, or for any precursor on a layer. The SiO₂ slab isn't in its lowest form. The values here count from the slab as it was prepared, unless they say otherwise.", "definitions": "Energies are electronic ones, in eV, with no zero-point term. A binding energy, a top and a reaction energy count from the surface and the molecule apart, and are negative where they lie lower. A reaction's top is its highest saddle, or what stands in for one, and its products may lie higher still. Its barrier is that top above the whole molecule's bound state, as it's given. No barrier was searched between that state and the gas or a path's start, so the desorption barrier is taken as the binding's size. A reaction's values are those of the site where its path was followed, and its product may lie lower at another. A table of the fastest reaction's rates takes each method's own fastest at each temperature. But on a layer each reaction's way in from the gas was followed too, and gives the top where it's the harder step. A layer's loss counts from the intact layer, with any co-reactant apart. It's that of one of the better-held molecules, so a weaker one may go sooner, and the last ones later. A method that has no value for it is given r²SCAN+rVV10's in the fates. Those and the uptakes are a freshly dosed layer's, before any co-reactant. A star marks what is bound to the surface, and ·H a molecule or ligand that has taken up a hydrogen.", "rates": {"about": "Rates are by transition-state theory, from each named method's energies on r²SCAN+rVV10's structures, with a value for each temperature. The spread is the range of the methods' logarithms. rev-vdW-DF2 and optB88-vdW are close kin, so their agreement shows little. Gases are ideal, with their translation, rigid rotation, symmetry number and spin. Calculated vibrations are r²SCAN+rVV10's harmonic ones, of the whole molecule and of the surface's light atoms that it engages. A small imaginary one counts as real, and any under 50 cm⁻¹ is raised to that. Estimated vibrations come from a rule of ours, which turns a gas's rigid motions into soft vibrations and is fitted to calculated ones, so their prefactors are only typical ones. On 919 calculated states, most of them outside that fit, it misses the free energy's thermal part by 12% on average (about 13-fold in a rate at 280 °C), and by far more with bulky ligands, so it's shifted to match a like calculated state where there is one. For a bulky precursor that is bonded or reacting on an insulator's layer, that shift instead comes from fits of ours to how tightly its structure is held, made on about 4,000 calculated states. With each face left out in turn, they miss those states' thermal part by 5% on average (about threefold in a rate at 250 °C). They're less sure in the most crowded states, and at a top that is no saddle. On a conductor's layer the same fits are used, and are less sure, since they were made on insulators. They're corrected there by half of their mean miss on the clean face, for that precursor or else for others. Every site is taken to cover 0.2 nm², to match the calculated one, to ignore its neighbours and to trap each molecule that strikes it while it's empty. Desorption follows from that by detailed balance. “At once” marks a constant over kT/h, about 10¹³ s⁻¹, where this theory fails and no spread is given. A reaction's rate is how fast an unreacted site is converted for good, if that were its only reaction. A product can fall back until its by-product leaves, or until a further step uses it up, which is assumed to take a second. Only the time that a site spends unreacted is counted, so a rate can exceed that step's. A layer's group that leaves as a molecule counts as lost only once it's in the gas. An H atom that splits off an arriving molecule on a metal is assumed not to return. The rate includes the wait for a molecule, so it can't exceed the collisions, and methods that all reach that limit may still differ on the barrier. Tunnelling, other conformers and a weakly bound molecule's free gliding are left out, so the spread isn't the whole error. These are single steps on an ideal face, and not rates of growth.", "celsius": [150, 250, 350], "pressures_Pa": {"precursor": 10, "inhibitor": 100, "co-reactant": 100}}, "surfaces": {"Ru(0001)": {"is": "bare Ru(0001)", "work_function_eV": {"r²SCAN+rVV10": 5.15}}, "SiO₂": {"is": "amorphous SiO₂ with 4.1 OH per nm²", "note": "This is one patch of 1.5 nm² of one glass, whose sites differ from each other and from other patches'. It has strained small rings, and hollows about 5 Å deep.", "slab's_band_edges_from_the_vacuum_eV": {"r²SCAN+rVV10": {"highest_filled": -8.15, "lowest_empty": -1.93}, "HSE06-D3(BJ)": {"highest_filled": -9.09, "lowest_empty": -1.75}}}}, "precursor_on_the_clean_surfaces": {"Ru(0001)": {"cell": "1.01 nm², 64 atoms before the gas, 3×3 k-points and 510 eV", "whole_molecule": {"held_by": "3 bonds between its Al and the face's Ru and 3 bonds between its H and the face's Ru", "shortest_distances_Å": {"its Al to the face's Ru": 2.42, "its H to the face's Ru": 1.69}, "its_most_stretched_bond": "Al–H, by 16%", "bader_charge_of_the_bound_molecule_e": 0.85, "binding_energy_eV": {"r²SCAN+rVV10": -4.69, "rev-vdW-DF2": -4.09, "optB88-vdW": -3.89, "spread": "0.80 eV (17%)"}, "vibrations": "calculated", "desorption": {"log10_prefactor_per_second_at_250_C": 17.5, "log10_rate_constant_per_second": {"r²SCAN+rVV10": [-37.2, -26.7, -19.7], "rev-vdW-DF2": [-30.0, -20.9, -14.8], "optB88-vdW": [-27.6, -19.0, -13.1], "spread": [9.6, 7.7, 6.6]}}}, "fastest_reaction_by_r²SCAN+rVV10_at_250_C": {"equation": "AlH₃(NMe₃) → AlH₂(NMe₃)* + H*", "doubts": ["Some of these results are doubtful; see the notes after them."], "sort": "scission of its Al–H bond", "lengths_at_its_top_Å": {"Al–H, parting": 2.52}, "bader_charge_of_the_gas's_atoms_at_its_end_e": 0.9, "barrier_eV": {"r²SCAN+rVV10": 0.11, "rev-vdW-DF2": 0.1, "optB88-vdW": 0.12, "spread": "0.02 eV (18%)"}, "top_eV": {"r²SCAN+rVV10": -4.58, "rev-vdW-DF2": -3.99, "optB88-vdW": -3.77, "spread": "0.81 eV (18%)"}, "reaction_energy_eV": {"r²SCAN+rVV10": -4.67, "rev-vdW-DF2": -4.09, "optB88-vdW": -3.85, "spread": "0.82 eV (18%)"}, "vibrations": "calculated", "log10_prefactor_per_second_at_250_C": 13.7, "notes_on_the_results": {"doubts": ["By r²SCAN+rVV10 at 250 °C its H could return within a second, so its rate holds only if that H is carried off."]}}, "log10_rate_of_the_fastest_reaction_per_site_per_second": {"r²SCAN+rVV10": [4.4, 4.4, 4.3], "rev-vdW-DF2": [4.4, 4.4, 4.3], "optB88-vdW": [4.4, 4.4, 4.3], "spread": [0.0, 0.0, 0.0]}}, "SiO₂": {"cell": "1.45 nm², 101 atoms before the gas, 1×1 k-points and 540 eV", "whole_molecule": {"held_by": "2 dihydrogen bonds between its H and the face's H", "shortest_distances_Å": {"its H to the face's H": 1.48}, "bader_charge_of_the_bound_molecule_e": 0.13, "binding_energy_eV": {"r²SCAN+rVV10": -1.17, "rev-vdW-DF2": -1.14, "optB88-vdW": -1.37, "HSE06-D3(BJ)": -1.29, "ωB97M-V": -1.14, "spread": "0.23 eV (20%)"}, "vibrations": "calculated", "desorption": {"log10_prefactor_per_second_at_250_C": 16.8, "log10_rate_constant_per_second": {"r²SCAN+rVV10": [4.4, 6.8, 8.4], "rev-vdW-DF2": [4.8, 7.1, 8.6], "optB88-vdW": [2.0, 4.9, 6.8], "HSE06-D3(BJ)": [3.0, 5.7, 7.4], "ωB97M-V": [4.8, 7.1, 8.6], "spread": [2.8, 2.2, 1.8]}}}, "fastest_reaction_by_r²SCAN+rVV10_at_250_C": {"equation": "O–H* + AlH₃(NMe₃) → O–AlH₂(NMe₃)* + H₂", "sort": "exchange of its H with the face's O–H", "lengths_at_its_top_Å": {"O–H, parting": 1.19, "Al–H, parting": 1.77, "H–H, forming": 1.06, "Al–O, forming": 2.05}, "barrier_eV": {"r²SCAN+rVV10": 0.42, "rev-vdW-DF2": 0.45, "optB88-vdW": 0.47, "HSE06-D3(BJ)": 0.52, "ωB97M-V": 0.57, "spread": "0.15 eV (36%)"}, "top_eV": {"r²SCAN+rVV10": -0.75, "rev-vdW-DF2": -0.7, "optB88-vdW": -0.9, "HSE06-D3(BJ)": -0.76, "ωB97M-V": -0.58, "spread": "0.32 eV (43%)"}, "reaction_energy_with_the_by_product_in_the_gas_eV": {"r²SCAN+rVV10": -2.27, "rev-vdW-DF2": -2.23, "optB88-vdW": -2.45, "HSE06-D3(BJ)": -2.25, "ωB97M-V": -2.21, "spread": "0.24 eV (11%)"}, "desorption_barrier_of_the_by_product_eV": {"r²SCAN+rVV10": 0.07, "rev-vdW-DF2": 0.07, "optB88-vdW": 0.1, "HSE06-D3(BJ)": 0.09, "ωB97M-V": 0.08, "spread": "0.03 eV"}, "vibrations": "calculated", "log10_prefactor_per_second_at_250_C": 11.8}, "log10_rate_of_the_fastest_reaction_per_site_per_second": {"r²SCAN+rVV10": [4.4, 4.4, 4.3], "rev-vdW-DF2": [4.4, 4.4, 4.2], "optB88-vdW": [4.4, 4.4, 4.3], "HSE06-D3(BJ)": [4.4, 4.4, 4.3], "ωB97M-V": [4.4, 4.2, 3.6], "spread": [0.0, 0.2, 0.7]}, "other_reactions": [{"equation": "AlH₃(NMe₃) → AlH₃* + NMe₃", "doubts": ["Some of these results are doubtful; see the notes after them."], "r²SCAN+rVV10": {"top_eV": -0.24, "reaction_energy_with_the_by_product_in_the_gas_eV": 0.27}, "notes_on_the_results": {"doubts": ["Its saddle is very loose, or another motion's."]}}]}}, "inhibitor_on_the_clean_surfaces": {"Ru(0001)": {"cell": "1.01 nm², 64 atoms before the gas, 3×3 k-points and 510 eV", "whole_molecule": {"held_by": "3 bonds between its C and the face's Ru and 1 bond between its N and the face's Ru", "shortest_distances_Å": {"its C to the face's Ru": 2.15, "its N to the face's Ru": 2.21}, "its_most_stretched_bond": "C–C, by 4%", "bader_charge_of_the_bound_molecule_e": -0.29, "binding_energy_eV": {"r²SCAN+rVV10": -3.48, "rev-vdW-DF2": -3.03, "optB88-vdW": -2.75, "spread": "0.73 eV (21%)"}, "vibrations": "calculated", "desorption": {"log10_prefactor_per_second_at_250_C": 19.0, "log10_rate_constant_per_second": {"r²SCAN+rVV10": [-22.2, -14.3, -8.9], "rev-vdW-DF2": [-16.8, -10.0, -5.3], "optB88-vdW": [-13.5, -7.2, -3.0], "spread": [8.7, 7.1, 5.9]}}}, "fastest_reaction_by_r²SCAN+rVV10_at_250_C": {"equation": "aniline → NHPh* + H*, by N–H scission", "doubts": ["Some of these results are doubtful; see the notes after them."], "sort": "scission of its N–H bond", "lengths_at_its_top_Å": {"N–H, parting": 1.45}, "bader_charge_of_the_gas's_atoms_at_its_end_e": -1.01, "barrier_eV": {"r²SCAN+rVV10": 0.95, "rev-vdW-DF2": 0.91, "optB88-vdW": 0.94, "spread": "0.04 eV (4%)"}, "reaction_energy_eV": {"r²SCAN+rVV10": -3.47, "rev-vdW-DF2": -3.03, "optB88-vdW": -2.73, "spread": "0.74 eV (21%)"}, "vibrations": "calculated and estimated", "log10_prefactor_per_second_at_250_C": 13.3, "notes_on_the_results": {"doubts": ["By r²SCAN+rVV10 at 250 °C its H could return within a second, so its rate holds only if that H is carried off.", "Its reaction energy is that of a lower form of the product, to which no way was calculated."]}}, "log10_rate_of_the_fastest_reaction_per_site_per_second": {"r²SCAN+rVV10": [4.1, 5.3, 5.3], "rev-vdW-DF2": [4.6, 5.3, 5.3], "optB88-vdW": [4.2, 5.3, 5.3], "spread": [0.5, 0.0, 0.0]}, "other_reactions": [{"equation": "aniline → C₆H₆N* + H*, by C–H scission", "r²SCAN+rVV10": {"reaction_energy_eV": -3.14}}]}, "SiO₂": {"cell": "1.45 nm², 101 atoms before the gas, 1×1 k-points and 540 eV", "whole_molecule": {"held_by": "1 hydrogen bond between its N and the face's H", "shortest_distances_Å": {"its N to the face's H": 1.73}, "bader_charge_of_the_bound_molecule_e": 0.11, "binding_energy_eV": {"r²SCAN+rVV10": -1.13, "rev-vdW-DF2": -1.03, "optB88-vdW": -1.3, "HSE06-D3(BJ)": -1.16, "ωB97M-V": -1.17, "spread": "0.27 eV (24%)"}, "vibrations": "calculated", "desorption": {"log10_prefactor_per_second_at_250_C": 17.4, "log10_rate_constant_per_second": {"r²SCAN+rVV10": [5.1, 7.5, 9.0], "rev-vdW-DF2": [6.3, 8.5, 9.9], "optB88-vdW": [3.1, 5.8, 7.7], "HSE06-D3(BJ)": [4.7, 7.2, 8.8], "ωB97M-V": [4.7, 7.1, 8.7], "spread": [3.2, 2.7, 2.2]}}}, "fastest_reaction_by_r²SCAN+rVV10_at_250_C": {"equation": "OH* + aniline → NHPh* + H₂O", "doubts": ["Some of these results are doubtful; see the notes after them."], "sort": "condensation of its N–H with the face's O–H group", "lengths_at_its_top_Å": {"N–H, parting": 1.34, "O–H, parting": 1.34, "Si–N, forming": 1.85, "H–O, forming": 1.18}, "barrier_eV": {"r²SCAN+rVV10": 1.66, "rev-vdW-DF2": 1.54, "optB88-vdW": 1.68, "HSE06-D3(BJ)": 1.67, "ωB97M-V": 1.8, "spread": "0.26 eV (16%)"}, "desorption_barrier_of_the_by_product_eV": {"r²SCAN+rVV10": 0.5, "rev-vdW-DF2": 0.38, "optB88-vdW": 0.46, "HSE06-D3(BJ)": 0.39, "ωB97M-V": 0.47, "spread": "0.12 eV (24%)"}, "vibrations": "calculated", "log10_prefactor_per_second_at_250_C": 11.8, "notes_on_the_results": {"doubts": ["An approximate top stands in for its transition state, so its rate is rough.", "Its top is a saddle that a separate search of ours found, and wasn't converged again here."]}}, "log10_rate_of_the_fastest_reaction_per_site_per_second": {"r²SCAN+rVV10": [-6.4, -4.9, -4.1], "rev-vdW-DF2": [-5.8, -4.7, -4.0], "optB88-vdW": [-6.5, -3.6, -3.0], "HSE06-D3(BJ)": [-6.5, -4.7, -4.0], "ωB97M-V": [-8.1, -5.9, -5.0], "spread": [2.3, 2.3, 2.0]}, "other_reactions": [{"equation": "aniline → NHPh* + H*, by N–H scission, opening one of the face's Si–O bonds", "r²SCAN+rVV10": {"reaction_energy_eV": -0.46}, "notes_on_the_results": {"doubts": ["At 250 °C its product mostly falls back."]}}]}}, "inhibitor_layers": {"Ru(0001)": {"form": "a layer of C₆H₆N from aniline, held by N–Ru and C–Ru bonds (aniline → C₆H₆N* + ½ H₂)", "molecules_in_the_cell": 3, "molecules_per_nm2": 1.9, "height_Å": 2.6, "bonds_to_the_face": {"N–Ru": {"for_each_molecule": 1.0, "mean_Å": 2.14}, "C–Ru": {"for_each_molecule": 4.7, "mean_Å": 2.28}}, "share_of_the_face_hidden_from_above": 0.74, "widest_opening_from_above_Å": 3.6, "widest_opening_with_one_missing_Å": 6.8, "energy_of_adding_the_first_eV": {"r²SCAN+rVV10": -2.85, "rev-vdW-DF2": -2.47, "optB88-vdW": -2.26, "spread": "0.59 eV (21%)"}, "loss_by_H₂": {"equation": "C₆H₆N* + H₂ → aniline + H*", "doubts": ["Some of these results are doubtful; see the notes after them."], "top_eV": {"rev-vdW-DF2": -0.07, "optB88-vdW": 0.04}, "note": "In r²SCAN+rVV10 its top is crossed far faster than this, and the rate is set by the escape of what leaves.", "reaction_energy_with_the_by_product_adsorbed_eV": {"rev-vdW-DF2": -0.86, "optB88-vdW": -0.77}, "reaction_energy_with_the_by_product_in_the_gas_eV": {"r²SCAN+rVV10": 1.84, "rev-vdW-DF2": 1.58, "optB88-vdW": 1.45, "spread": "0.39 eV (21%)"}, "vibrations": "calculated", "log10_rate_per_molecule_per_second": {"r²SCAN+rVV10": [-14.5, -9.3, -6.3], "rev-vdW-DF2": [-10.7, -6.8, -4.2], "optB88-vdW": [-9.2, -5.6, -3.2], "spread": [5.3, 3.7, 3.1]}, "notes_on_the_results": {"doubts": ["The layer is crowded, in that its weakest molecule gains 0.5 eV less than a lone one in r²SCAN+rVV10. Any one molecule's loss can relieve that, so a fast loss may only thin the layer."]}}}, "SiO₂": {"form": "a layer of C₆H₆N from aniline, held by N–Si bonds, in place of some of the face's OH (aniline + OH* → C₆H₆N* + H₂O)", "molecules_in_the_cell": 5, "molecules_per_nm2": 3.4, "height_Å": 3.9, "bonds_to_the_face": {"N–Si": {"mean_Å": 1.7}}, "hydrogen_bonds": {"the face's O–H to its N": {"for_each_molecule": 0.2, "mean_Å": 1.78}, "its N–H to the face's O": {"for_each_molecule": 0.2, "mean_Å": 2.17}}, "share_of_the_face_hidden_from_above": 0.81, "widest_opening_from_above_Å": 3.2, "widest_opening_with_one_missing_Å": 4.3, "energy_of_adding_the_first_eV": {"r²SCAN+rVV10": 0.11, "rev-vdW-DF2": 0.12, "optB88-vdW": -0.07, "HSE06-D3(BJ)": -0.05, "ωB97M-V": 0.0, "spread": "0.19 eV (173%)"}, "notes_on_the_results": {"doubts": ["By r²SCAN+rVV10 this form wouldn't be taken up in 100 s at 100 Pa and then stay for a second, between 100 and 300 °C, so the layer may not form.", "At 200 °C, with the inhibitor at 100 Pa and what it gives off at 0.1 Pa, this layer's free energy is about 0.4 eV a cell above that of a layer of 1 molecule, by r²SCAN+rVV10 and a lone molecule's thermal terms. So it would fill only with more of the inhibitor, or less of that gas."]}}}, "precursor_on_a_full_layer": {"Ru(0001)": {"cell": "1.57 nm², with 139 atoms in the slab and its layer, 2×2 k-points and a cutoff of 510 eV", "not_searched": ["No further reaction was searched, since in the learned potential the precursor reacts freely with the face itself."], "whole_molecule": {"held_by": "bonding of its Al to the face's Ru and bonding of its H to the face's Ru", "shortest_distances_Å": {"its Al to the face's Ru": 2.4}, "height_of_its_Al_above_the_undisturbed_layer's_highest_heavy_atom_Å": -0.3, "bader_charge_of_the_bound_molecule_e": 0.71, "binding_energy_eV": {"r²SCAN+rVV10": -3.78, "rev-vdW-DF2": -3.23, "optB88-vdW": -3.09, "spread": "0.69 eV (18%)"}, "vibrations": "estimated", "desorption": {"log10_prefactor_per_second_at_250_C": 18.2, "log10_rate_constant_per_second": {"r²SCAN+rVV10": [-25.6, -17.2, -11.5], "rev-vdW-DF2": [-19.0, -11.9, -7.0], "optB88-vdW": [-17.3, -10.5, -5.9], "spread": [8.3, 6.7, 5.6]}}}, "fastest_reaction_by_r²SCAN+rVV10_at_250_C": {"equation": "AlH₃(NMe₃) → AlH₂(NMe₃)* + H*", "doubts": ["Its product was made from a whole precursor that had reached the metal, by moving one H atom, and no path to that form was searched.", "Some of these results are doubtful; see the notes after them."], "sort": "scission of its Al–H bond", "lengths_at_its_top_Å": {"Al–H, parting": 2.38}, "barrier_eV": {"r²SCAN+rVV10": 0.19, "rev-vdW-DF2": 0.16, "optB88-vdW": 0.2, "spread": "0.04 eV (21%)"}, "top_eV": {"r²SCAN+rVV10": -3.59, "rev-vdW-DF2": -3.06, "optB88-vdW": -2.9, "spread": "0.69 eV (19%)"}, "reaction_energy_eV": {"r²SCAN+rVV10": -3.69, "rev-vdW-DF2": -3.17, "optB88-vdW": -2.99, "spread": "0.70 eV (19%)"}, "vibrations": "estimated", "log10_prefactor_per_second_at_250_C": 12.8, "notes_on_the_results": {"doubts": ["By r²SCAN+rVV10 at 250 °C its H could return within a second, so its rate holds only if that H is carried off."]}}, "log10_rate_of_the_fastest_reaction_per_site_per_second": {"r²SCAN+rVV10": [4.4, 4.4, 4.3], "rev-vdW-DF2": [4.4, 4.4, 4.3], "optB88-vdW": [4.4, 4.4, 4.3], "spread": [0.0, 0.0, 0.0]}, "other_reactions": [{"equation": "AlH₃(NMe₃) → its products* (Al–N parted)", "doubts": ["Some of these results are doubtful; see the notes after them."], "r²SCAN+rVV10": {"reaction_energy_eV": -3.37}, "notes_on_the_results": {"doubts": ["No barrier was found.", "At 250 °C its product mostly falls back.", "That nothing hinders its way from the gas is the learned potential's finding alone."]}}]}, "SiO₂": "It wasn't calculated, since this layer isn't shown to stay at any of these temperatures, by any of the methods."}, "precursor_on_a_layer_with_one_molecule_missing": {"Ru(0001)": {"cell": "1.57 nm², with 126 atoms in the slab and its layer, 2×2 k-points and a cutoff of 510 eV", "not_searched": ["No further reaction was searched, since in the learned potential the precursor reacts freely with the face itself."], "whole_molecule": {"held_by": "bonding of its Al to the face's Ru and bonding of its H to the face's Ru", "shortest_distances_Å": {"its Al to the face's Ru": 2.41}, "height_of_its_Al_above_the_undisturbed_layer's_highest_heavy_atom_Å": -0.4, "bader_charge_of_the_bound_molecule_e": 0.81, "binding_energy_eV": {"r²SCAN+rVV10": -4.31, "rev-vdW-DF2": -3.73, "optB88-vdW": -3.56, "spread": "0.75 eV (17%)"}, "vibrations": "estimated", "desorption": {"log10_prefactor_per_second_at_250_C": 17.3, "log10_rate_constant_per_second": {"r²SCAN+rVV10": [-32.7, -23.1, -16.7], "rev-vdW-DF2": [-25.8, -17.5, -11.9], "optB88-vdW": [-23.8, -15.9, -10.6], "spread": [8.9, 7.2, 6.1]}}}, "fastest_reaction_by_r²SCAN+rVV10_at_250_C": {"equation": "AlH₃(NMe₃) → AlH₂(NMe₃)* + H*", "doubts": ["Some of these results are doubtful; see the notes after them."], "sort": "scission of its Al–H bond", "lengths_at_its_top_Å": {"Al–H, parting": 2.49}, "barrier_eV": {"r²SCAN+rVV10": 0.11, "rev-vdW-DF2": 0.1, "optB88-vdW": 0.12, "spread": "0.02 eV (18%)"}, "top_eV": {"r²SCAN+rVV10": -4.2, "rev-vdW-DF2": -3.62, "optB88-vdW": -3.44, "spread": "0.76 eV (18%)"}, "reaction_energy_eV": {"r²SCAN+rVV10": -4.25, "rev-vdW-DF2": -3.69, "optB88-vdW": -3.49, "spread": "0.76 eV (18%)"}, "vibrations": "estimated", "log10_prefactor_per_second_at_250_C": 12.8, "notes_on_the_results": {"doubts": ["By r²SCAN+rVV10 at 250 °C its H could return within a second, so its rate holds only if that H is carried off."]}}, "log10_rate_of_the_fastest_reaction_per_site_per_second": {"r²SCAN+rVV10": [4.4, 4.4, 4.3], "rev-vdW-DF2": [4.4, 4.4, 4.3], "optB88-vdW": [4.4, 4.4, 4.3], "spread": [0.0, 0.0, 0.0]}, "other_reactions": [{"equation": "AlH₃(NMe₃) → its products* (Al–H parted)", "doubts": ["Some of these results are doubtful; see the notes after them."], "r²SCAN+rVV10": {"reaction_energy_eV": -3.69}, "notes_on_the_results": {"doubts": ["No barrier was found.", "At 250 °C its product mostly falls back.", "That nothing hinders its way from the gas is the learned potential's finding alone."]}}]}, "SiO₂": "It wasn't calculated, since this layer isn't shown to stay at any of these temperatures, by any of the methods."}, "comparison": {"about": "These are calculated steps on ideal slabs, and no forecast of whether or where a film grows, even where the methods agree. A rule that we built on such steps called 22 of 50 published cases of selective deposition rightly (44%), where always saying “no selectivity” gets 25. What follows comes from the same states as the rates above. The precursor's uptake is how often an empty site gains it for at least a second. Where the bound molecule stays that long, every collision is assumed to count, less any that a calculated saddle before that state turns back. Otherwise it's the collisions times the chance of its likeliest reaction that leaves its central atom there. It has a range where a product can fall back or carry that atom off, or where the whole molecule, if it ignored its neighbours, would fill most sites but leaves within a second, as the further step that uses that state up takes a second or no time. Where r²SCAN+rVV10 has a by-product leave within that second, its calculated exit is the further step, and gives no range. By our own criterion the inhibitor stays where a lone molecule takes the layer's form within 100 s at 100 Pa, and then can't return to the gas within a second. A form that loses an H to a metal, or an acidic one to a bare metallic nitride's N or a metal's adsorbed O (whose hop to the metal is assumed), stays instead unless it's over 0.2 eV uphill in free energy, with that H adsorbed or gone as H₂ at 0.1 Pa, and always where we lack the H's energy. The layer is then taken to be complete, unless heat removes one of its molecules, or takes one over the top of a scission on a metal (other than a β hydrogen's), within a second, which may only thin it, and the precursor then has no rate. Nor has it where a form that wouldn't last crosses such a top, or loses one of two fragments other than H, sooner than it returns to the gas. Otherwise, where no form stays the surface is taken to be clean, though a few molecules may still break there, and where only another form does, whose layer wasn't calculated, the precursor has no rate. A layer is full by our own cut-off on what a further molecule gains, and a missing molecule's site is as it was before the inhibitor came. Further bonds, cross-links and reactions of a molecule's leftover ligands are left out, and only a few sorts of loss were searched. A form that has given off a by-product is assumed not to return, though on a hydroxylated oxide it might, by taking a neighbouring OH's proton.", "the_inhibitor's_fate": {"Ru(0001)": {"note": "These leave out its decomposition, which has no calculated rate.", "r²SCAN+rVV10": ["stays unless it decomposes", "stays unless it decomposes", "stays unless it decomposes"], "rev-vdW-DF2": ["stays unless it decomposes", "stays unless it decomposes", "stays unless it decomposes"], "optB88-vdW": ["stays unless it decomposes", "stays unless it decomposes", "stays unless it decomposes"]}, "SiO₂": {"r²SCAN+rVV10": ["reacts too slowly to stay", "reacts too slowly to stay", "reacts too slowly to stay"], "rev-vdW-DF2": ["reacts too slowly to stay", "reacts too slowly to stay", "reacts too slowly to stay"], "optB88-vdW": ["reacts too slowly to stay", "reacts too slowly to stay", "reacts too slowly to stay"], "HSE06-D3(BJ)": ["reacts too slowly to stay", "reacts too slowly to stay", "reacts too slowly to stay"], "ωB97M-V": ["reacts too slowly to stay", "reacts too slowly to stay", "reacts too slowly to stay"]}}, "log10_of_the_precursor's_uptake_on_Ru(0001)_over_that_on_SiO₂": {"without the inhibitor": {"r²SCAN+rVV10": [0.0, 0.0, 0.1], "rev-vdW-DF2": [0.0, 0.0, 0.2], "optB88-vdW": [0.0, 0.0, 0.0], "spread": [0.0, 0.0, 0.2]}}, "at_250_C": {"the inhibitor": "By r²SCAN+rVV10, on Ru(0001) the inhibitor stays unless it decomposes, and on SiO₂ it reacts too slowly to stay. On Ru(0001) one more molecule would still lower the free energy, by about 0.2 eV, so a real layer may be denser, and may block better. On Ru(0001) no rate is given for the layer's loss by heat. On SiO₂ the inhibitor would react in about 10^4.9 s, so a longer dose or a slightly lower barrier would leave some of it. On SiO₂ the inhibitor's own barrier is rough, as its top is no saddle.", "without the inhibitor": "By r²SCAN+rVV10, on Ru(0001) the precursor binds by 4.7 eV and stays, and is assumed to be taken up at every collision, which is an upper limit, as any barrier on its way in is left out. On SiO₂ the precursor is taken up by reacting (O–H* + AlH₃(NMe₃) → O–AlH₂(NMe₃)* + H₂), at about 10^4 s⁻¹. Its calculated uptake is within tenfold on the two by all 3 methods. It's over 1 s⁻¹ on both by all 3 methods."}}}